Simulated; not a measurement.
{"formula": "La2NiIr", "space_group": "Amm2", "property": "orbital make-up of the electronic states", "method": {"name": "r²SCAN, with Löwdin's projections of the states", "program": "our DFT code", "known_error": "In our tests on 61 crystals, our DFT code and VASP agreed within 0.05 eV on a centre and 1 point on a share nine times in ten, but another choice of orbitals often changes a share by 10 to 60% of itself, and typically moves a centre by 0.1 eV, or by 0.3 for an early metal's d and 0.7 for a metal's p."}, "notes": ["Our DFT code projects the states on free atoms' orbitals, made orthogonal by Löwdin's method, and our own script averages over energy, so counts and shares are approximate.", "A shell's centre is the mean energy of the middle 80% of its filled states, over all its element's atoms, and its marks are the means around their 10% and 90% points. Its count includes its share of the bonds, so a formally empty shell has one too.", "Energies are from the Fermi level, and states are counted down to −12 eV, or −17 for La 5d. A shell may have gaps between its marks, so its centre is a mean and needn't be a level. Weight in a distant band can pull a mark far out, and the centre too.", "Densities of states are of both spins, and are converged to about 5%, except beside narrow peaks and in dips. Those at the Fermi level are averaged over about 0.1 eV, so beside a steep edge they take in its tail.", "The rest of the states lies in shells that aren't named, such as most elements' outer s, or in no orbital, as between the atoms. Most metals' empty p shells aren't projected on, so their neighbours' counts and shares take in part of that weight.", "The d shell of La is wide enough to take in part of the neighbours' states, so its weight in the filled states and at the Fermi level can be too high.", "The f shell of La is empty in the free atom, so its count is mixed in from other states, and its weight in the filled states and at the Fermi level depends much on the projection.", "These states are calculated without spin–orbit coupling, which would split Ir 5d."], "caution": "The crystal's structure or ground state is in some doubt; see the notes after the results.", "structure": {"cell": {"a": 4.217, "b": 3.992, "c": 11.119}, "sites": [["La", "2a", 0, 0, 0], ["La", "2b", 0.5, 0, 0.2742], ["Ni", "2a", 0, 0, 0.7141], ["Ir", "2b", 0.5, 0, 0.5583]], "relaxed_in": "r²SCAN", "starting_structure": "a calculated one, made by putting other elements into a structure from the Materials Project or the Crystallography Open Database and relaxing it with the learned potential PET-OMat"}, "values": {"filled_shells": {"La 5d": {"electrons_per_atom": 2.2, "centre_eV": -2.36, "lower_mark_eV": -4.1, "upper_mark_eV": -0.6}, "La 4f": {"electrons_per_atom": 0.2, "centre_eV": -1.8, "lower_mark_eV": -3.3, "upper_mark_eV": -0.5}, "Ni 3d": {"electrons_per_atom": 8.9, "centre_eV": -1.65, "lower_mark_eV": -2.8, "upper_mark_eV": -1.0}, "Ir 5d": {"electrons_per_atom": 8.1, "centre_eV": -2.48, "lower_mark_eV": -3.5, "upper_mark_eV": -1.2}}, "states_at_the_fermi_level_per_eV_per_atom": 0.59, "mean_states_per_eV_per_atom_in_ranges_from_the_fermi_level": {"−1.5 to 0 eV": 1.29, "−0.3 to 0 eV": 0.54, "0 to 0.3 eV": 0.69, "0 to 1.5 eV": 0.95}, "shares_at_the_fermi_level_percent": {"La 5d": 54, "Ni 3d": 10, "Ir 5d": 10, "La 4f": 5, "the rest": 21}, "states_at_the_fermi_level_per_eV_per_atom_of_its_element": {"La 5d": 0.63, "La 4f": 0.064, "Ni 3d": 0.24, "Ir 5d": 0.23}}, "ground_state": {"method": "r²SCAN", "program": "our DFT code", "energy_above_hull_meV_per_atom": 27, "magnetic_order": "none"}, "notes_on_the_results": {"notes": ["Within 1.5 eV of the Fermi level the density of states, per eV and atom and averaged over about 0.1 eV, is highest (3.11) at −1.40 eV. It stays above half of that from −1.83 to −0.93 eV, which reaches beyond those 1.5 eV. Within 1.5 eV of the Fermi level it is lowest (0.19) at −0.60 eV.", "The remaining notes are on the crystal's structure and ground state.", "Another structure of this formula, one from OQMD in space group P2_1/m, lies 14 meV per atom below the crystal."]}, "run_times": {"this_property": ["Our DFT code, r²SCAN single point with density of states (4 atoms, 900 k-points, 5,184-point k-mesh for the density of states): 33 s on 16 vCPUs (AMD EPYC)."]}}